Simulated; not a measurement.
{"formula": "KPF6", "space_group": "R-3", "property": "Seebeck coefficient against doping and temperature", "of": {"carriers": "holes"}, "method": {"name": "Boltzmann equation at a constant relaxation time, on r²SCAN's bands with spin–orbit coupling", "program": "The DFT code and BoltzTraP2 26.3.1", "known_error": "In our only tests with gaps over 1 eV in r²SCAN, on three oxides and TiCoSb, whose gaps reach 2.2 eV, it fell short of all 14 measured coefficients, typically by a third."}, "notes": ["BoltzTraP2 interpolated the bands from 109 k-points that symmetry leaves distinct, and misses further points near the edges by about 1 meV.", "Each mass is that of one parabolic band with as many holes and the same conductivity or Seebeck coefficient.", "The values without an axis are for grains of all orientations side by side.", "While one sign of carrier conducts, the coefficient depends on how the relaxation time changes with energy, and not on its length. The second set of values has scattering in proportion to the density of states, which in doped crystals missed measurements by more, nearly always falling short, and sometimes had the wrong sign.", "Doping only moves the Fermi level in the static crystal's bands, which is crude at 10²¹ per cm³. Phonon drag and polarons are left out, and whether the crystal can be so doped or so heated isn't calculated.", "The remaining notes are on the crystal's structure and ground state.", "The gap of a halide in r²SCAN is typically 25 to 35% too narrow, by our tests."], "caution": "Some of these results are doubtful; see the notes after them.", "values": {"net_doping_per_cm3": [1e+18, 1e+19, 1e+20, 1e+21], "seebeck_coefficient_microvolt_per_K": {"300 K": [750, 552, 355, 168], "600 K": [836, 638, 440, 245], "900 K": [882, 683, 485, 288]}, "seebeck_coefficient_with_scattering_by_density_of_states_microvolt_per_K": {"300 K": [686, 488, 292, 108], "600 K": [778, 579, 381, 186], "900 K": [831, 632, 434, 237]}, "seebeck_coefficient_by_axis_microvolt_per_K": {"a": {"300 K": [750, 552, 355, 168], "600 K": [834, 636, 438, 242], "900 K": [879, 681, 482, 285]}, "c": {"300 K": [750, 552, 355, 169], "600 K": [843, 644, 446, 252], "900 K": [890, 692, 494, 297]}}, "conductivity_over_relaxation_time_1e18_per_ohm_m_s": {"300 K": [0.0031, 0.031, 0.31, 2.8], "600 K": [0.0018, 0.018, 0.18, 1.7], "900 K": [0.0012, 0.012, 0.12, 1.1]}, "conductivity_over_relaxation_time_by_axis_1e18_per_ohm_m_s": {"a": {"300 K": [0.0037, 0.037, 0.36, 3.3], "600 K": [0.0021, 0.021, 0.21, 2.0], "900 K": [0.0014, 0.013, 0.13, 1.3]}, "c": {"300 K": [0.0021, 0.021, 0.21, 1.9], "600 K": [0.0012, 0.012, 0.12, 1.2], "900 K": [0.00083, 0.0083, 0.083, 0.79]}}, "fermi_level_below_the_valence_band_top_eV": {"300 K": [-0.16, -0.1, -0.04, 0.03], "600 K": [-0.4, -0.28, -0.16, -0.04], "900 K": [-0.66, -0.48, -0.3, -0.12]}, "conductivity_mass_in_electron_masses": {"300 K": [9.0, 9.0, 9.1, 10], "600 K": [15, 15, 16, 17], "900 K": [24, 24, 24, 25]}, "seebeck_mass_in_electron_masses": {"300 K": [7.3, 7.3, 7.3, 7.2], "600 K": [7.1, 7.1, 7.1, 7.0], "900 K": [6.7, 6.7, 6.7, 6.6]}, "highest_power_factor_over_relaxation_time_1e10_W_per_m_K2_s": {"300 K": 8.0, "600 K": 10, "900 K": 9.3}, "doping_at_that_power_factor_per_cm3": {"300 K": 1e+21, "600 K": 1e+21, "900 K": 1e+21}, "seebeck_coefficient_at_that_power_factor_microvolt_per_K": {"300 K": 168, "600 K": 245, "900 K": 288}, "gap_of_these_bands_eV": 8.61}, "structure": {"cell": {"a": 7.142, "c": 7.031}, "sites": [["K", "3a", 0, 0, 0], ["P", "3b", 0, 0, 0.5], ["F", "18f", 0.0707, 0.2092, 0.6337]], "relaxed_in": "r²SCAN", "starting_structure": "a calculated one from the Materials Project"}, "ground_state": {"method": "r²SCAN", "program": "dft", "energy_above_hull_meV_per_atom": 0, "magnetic_order": "none"}, "notes_on_the_results": {"notes": ["The holes are so heavy that they may hop rather than move in bands, which the calculation assumes.", "The bands have a gap of 8.61 eV, against a gap of 8.61 eV without spin–orbit coupling.", "Within 0.3 eV of their top, the valence bands have maxima at Γ (one valley), at a point near k = (0.81, −0.21, 0.24) (6 valleys, 0.19 eV lower), at the zone-boundary point k = (0, 1, 0.5) (one valley, 0.21 eV lower) and at a point near k = (0, 0, 0.89) (2 valleys, 0.24 eV lower). Here k is in the reciprocal axes of the conventional cell. Valleys with a barrier of under 15 meV between them count as one.", "The highest power factor is sought among the dopings of 10¹⁷ to 10²¹ per cm³ that give the coefficient the carriers' own sign, and leave the Fermi level within 0.5 eV of the gap. At 300, 600 and 900 K it is still rising at one of those limits."]}, "run_times": {"this_property": ["r²SCAN+SOC single point with band energies, 2 runs (8 atoms, 100 k-points): 4 s (bands at 52 k-points) and 6 s (bands at 78 k-points) on 16 vCPUs.", "r²SCAN+SOC single point with band energies (8 atoms, 100 k-points, bands at 3 k-points): 12 s on 4 vCPUs (Intel Xeon).", "BoltzTraP2, band interpolation and Boltzmann transport (8 atoms, 7 bands, 109 irreducible k-points): 9 s on 4 vCPUs (AMD EPYC).", "BoltzTraP2, band interpolation and search for valleys (8 atoms, 7 bands, 109 irreducible k-points): 3 s on 4 vCPUs (AMD EPYC).", "Together these used 4.3 vCPU-minutes."]}}